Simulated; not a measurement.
{"formula": "YVO4", "space_group": "Cmcm", "property": "point defect", "of": {"defect": "F on O's site", "site": ["O", "8f", 0, 0.2555, 0.0582]}, "method": {"name": "HSE06 supercell at one k-point, with the atoms held where r²SCAN left them after a search in PBEsol, and corrected for its size", "program": "VASP 6.6.1, with our DFT code for the band gap and the permittivities, and pydefect 0.10.1 for the correction"}, "notes": ["Each charge's spin was chosen at a k-point that splits degenerate levels, and in PBEsol unless another came close there, so a higher one may be the true one. Only the nearest neighbours are listed, so longer bonds may be left out.", "In such a compound of V, HSE06's gap may be too wide as well as too narrow, and the levels' depths err with it.", "The remaining notes are on the crystal's structure and ground state.", "In our tests on thirteen oxides of pentavalent V, the gap in r²SCAN was from 13% narrower than the measured one to 30% wider, and more often wider."], "caution": "Some of these results are doubtful; see the notes after them.", "values": {"host_band_gap_eV": 4.88, "stable_charges": null, "transition_levels": [{"charges": "+1/0", "above_valence_band_eV": 3.08, "below_conduction_band_eV": 1.79}, {"charges": "0/-1", "above_valence_band_eV": null, "below_conduction_band_eV": null}]}, "structure": {"cell": {"a": 5.781, "b": 8.639, "c": 7.165}, "sites": [["Y", "4a", 0, 0, 0], ["V", "4c", 0, 0.3648, 0.25], ["O", "8f", 0, 0.2555, 0.0582], ["O", "8g", 0.2452, 0.9757, 0.25]], "relaxed_in": "r²SCAN", "starting_structure": "a calculated one from the Open Quantum Materials Database"}, "ground_state": {"method": "r²SCAN", "program": "our DFT code", "energy_above_hull_meV_per_atom": 97, "magnetic_order": "none"}, "notes_on_the_results": {"notes": ["Charges from +1 to −1 were calculated, in a supercell of 72 atoms whose images lie 9.7 Å apart. There, at one mean-value k-point, away from Γ, VASP relaxed 13 defect structures with PBEsol, and then, with r²SCAN, the best at each charge that the defect held. A relaxation stops, often at its first step in the second functional, once it is predicted to gain under 4 meV more in the first or 8 meV in the second, and that gain is counted. One that runs out of steps may have up to 50 meV left. The size correction (after Kumagai and Oba) uses a static permittivity of 9.8 to 16.8 by axis. Of two sites it is on the one that is lowest at a charge of +1, by 0.18 eV in PBEsol. Its other charges were started only there, and on another site its levels may differ.", "VASP then ran HSE06 on three of the defect's structures and on the perfect cell, with the atoms held. Those are the states that were stable in r²SCAN or might become so, and the hybrid hasn't tested any other charge. The valence-band top is the perfect cell's highest level, moved by r²SCAN's step from its k-point to the true top, and the gap of 4.9 eV is HSE06's by our DFT code.", "The study in r²SCAN has these doubts. At a charge of −1, but for the move of the conduction-band bottom to HSE06's, electrons are bound hardly more deeply than in the perfect crystal, if at all, and may lie on the host. So that charge isn't counted. Whether a charge more negative than 0 is stable isn't known, since that turns on an energy that this method can't give. The hybrid ran only on its structures, so a level beside a charge of −1 isn't settled here either.", "As the Fermi level rises through the gap, the defect's charge seems to go from +1 to 0, then −1. (+1/0) lies 3.08 eV above the valence-band top and 1.79 eV below the conduction-band bottom. (0/−1) isn't settled, and came out 4.55 eV above the valence-band top and 0.32 eV below the conduction-band bottom.", "Counting from the valence-band top, the study from r²SCAN's energies, in the same gap, has (+1/0) at 3.48 eV; (0/−1) at 4.44 eV. Not all of that study's levels are settled.", "At a charge of +1, it has 1 V at 1.81 Å and 1 Y at 2.35 Å, where O had 1 V at 1.67 Å and 1 Y at 2.25 Å. At a charge of 0, with one unpaired electron and 89% of the atoms' spin on one V, it has 1 V at 1.87 Å and 1 Y at 2.26 Å, where O had 1 V at 1.67 Å and 1 Y at 2.25 Å. At a charge of −1, with two unpaired electrons and 93% of the atoms' spin on one V, it has 1 V at 1.93 Å and 1 Y at 2.21 Å, where O had 1 V at 1.67 Å and 1 Y at 2.25 Å.", "At a charge of −1, HSE06 leaves a force of 2.6 eV/Å, net of any in the perfect cell, on an atom, so that state might gain up to some tenths of an eV by relaxing.", "The remaining notes are on the crystal's structure and ground state.", "The crystal lies 97 meV per atom above another structure of this formula, a measured one (COD 9009764) in space group I4_1/amd."], "on_the_method": {"known_error": "Twenty donors' levels were 0.13 eV from measured ones on average, but the eight deeper than 0.1 eV were 0.3 off and the worst 1.2."}}, "run_times": {"this_property": ["Our DFT code, r²SCAN single point (12 atoms, 48 k-points): 8 s on 4 vCPUs (Intel Xeon).", "Our DFT code, HSE06 single point with band energies (12 atoms, 32 k-points, bands at 1 k-point): 20 s on 16 vCPUs (AMD EPYC).", "Our DFT code, r²SCAN single point with band energies (12 atoms, 120 k-points, bands at 4 k-points): 14 s on 4 vCPUs (Intel Xeon).", "Our DFT code, r²SCAN DFPT Γ-point phonons, permittivity and Born charges with their ground state (12 atoms, 48 k-points, further k-points of its own for the field's response): 18 s on 16 vCPUs (AMD EPYC).", "pydefect, finite-size charge corrections, 15 runs: 2 to 4 s each on 4 vCPUs (AMD EPYC), summing to 47 s.", "Its runs, timed or not, include those on the perfect crystal, and the semilocal search for the defect's structures."]}}